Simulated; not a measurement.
{"material": "amorphous Si₀.₉B₀.₁O₀.₇₈N₀.₇₈ on 4H-SiC", "family": "amorphous insulators on GaN and silicon carbide", "design": {"channel": "4H-SiC", "host": "Si", "guest": "B", "share": 0.1, "nitrogen": 0.5}, "what": "one cell of amorphous Si₀.₉B₀.₁O₀.₇₈N₀.₇₈", "formula": "B5N39O39Si45", "method": "Quenched from the melt with the learned potential PET-MAD, which also gave the vibrations, and relaxed with its cell in r²SCAN (our DFT code). The gap with vibrations is from one snapshot, so its difference from the gap at rest is noisy. A gap is at Γ. It passes over one filled level for every 20 anions, and up to as many empty ones that are spread over fewer than ten atoms. The optical permittivity is from r²SCAN in VASP.", "check_against_measurements": {"summary": "Barriers for holes were compared with 18 photoemission values from three groups, mostly of simple oxides on GaN. A change of insulator within one group's values was 0.63 eV off, against 1.03 eV for predicting no change, but among the metal oxides alone it was hardly better than predicting no change. Barriers for electrons failed the same check (1.6 eV off, no better than no change), and oxynitrides, the interface's own dipole and the other properties are unchecked.", "properties": {"barrier for holes": {"bar": "missed, with an error in a change of 0.63 eV, where 0.5 was allowed and predicting no change gives 1.03", "least_change_taken_as_resolved": "0.65 eV"}}, "failed": {"barrier for electrons": "an error in a change of 1.63 eV, against a bar of 0.50 and 1.60 for predicting no change"}}, "known_limit": "Against 12 measured cases on GaN and SiC, ten of this method's conduction edges were within about 0.8 eV, as often high as low. MgO's was about 3 eV too low, and that of an oxide of Al and Ti 1.5 eV too high. So a change in the barrier for electrons between insulators was no better than predicting none.", "caveats": ["By our own rule, a cell is partly crystallised if its cations' strongest Bragg peak is over half a perfect crystal's. Glassy ones have 0.15 to 0.4 of it, and some lie between.", "The hybrid's gaps of these glasses can miss those of real films by about 2 eV either way. Silica's is 9.9 eV against a measured 8.9 (Afanas'ev and Stesmans, 2000), and MgO's barriers on GaN are 2.3 eV for holes and 0.1 for electrons, against a measured 1.2 and 2.8 (Supardan and colleagues, 2019)."], "quench_ps": 14.1, "partly_crystallised": false, "density_g_cm3": 2.315, "optical_permittivity_zz": 2.757, "gap_ev": {"r2scan": 3.478, "hse06": 4.391, "dielectric_dependent_pbe0": 6.155, "dielectric_dependent_pbe0_with_vibrations": 5.944}, "cations": {"B": {"anions_around": 2.2, "median_bond_angstrom": 1.334}, "Si": {"anions_around": 3.978, "median_bond_angstrom": 1.693}}, "largest_force_left_ev_angstrom": 0.046, "structure_from_learned_potential": {"lattice_angstrom": [[12.058, 0.0, 0.0], [0.0, 12.058, 0.0], [0.0, 0.0, 12.058]], "sites_fractional": [["N", 0.4688, 0.1011, 0.3182], ["Si", 0.0105, 0.6097, 0.3379], ["Si", 0.4501, 0.7446, 0.4415], ["O", 0.9472, 0.88, 0.266], ["Si", 0.9432, 0.5163, 0.6979], ["B", 0.5442, 0.1468, 0.3849], ["N", 0.2846, 0.7061, 0.9674], ["Si", 0.7817, 0.5017, 0.8776], ["N", 0.2746, 0.9722, 0.3559], ["O", 0.2079, 0.141, 0.4993], ["Si", 0.0413, 0.4986, 0.919], ["O", 0.6322, 0.6874, 0.0265], ["O", 0.5814, 0.1127, 0.0169], ["O", 0.8928, 0.1181, 0.2655], ["N", 0.9703, 0.2209, 0.0092], ["N", 0.2512, 0.6502, 0.6284], ["Si", 0.7387, 0.3897, 0.6747], ["Si", 0.9564, 0.9655, 0.5532], ["O", 0.386, 0.0621, 0.0352], ["B", 0.5343, 0.5045, 0.6717], ["N", 0.9254, 0.4898, 0.8385], ["N", 0.4852, 0.0083, 0.833], ["N", 0.7387, 0.4802, 0.0162], ["Si", 0.2592, 0.0378, 0.0085], ["Si", 0.0248, 0.8049, 0.1826], ["N", 0.7371, 0.2514, 0.9954], ["Si", 0.3437, 0.637, 0.0662], ["Si", 0.8741, 0.9064, 0.9909], ["O", 0.9357, 0.6715, 0.4339], ["N", 0.0111, 0.4551, 0.0549], ["N", 0.4934, 0.3275, 0.9752], ["N", 0.8409, 0.1239, 0.8288], ["Si", 0.2378, 0.1425, 0.6436], ["O", 0.0522, 0.6272, 0.9689], ["N", 0.8286, 0.4908, 0.6217], ["O", 0.387, 0.9064, 0.203], ["N", 0.156, 0.8141, 0.7776], ["O", 0.9212, 0.8393, 0.5857], ["Si", 0.4809, 0.0728, 0.7058], ["Si", 0.5937, 0.2457, 0.0278], ["O", 0.887, 0.9938, 0.4419], ["N", 0.9349, 0.0483, 0.6633], ["Si", 0.073, 0.1668, 0.9241], ["N", 0.2558, 0.9399, 0.9064], ["N", 0.0185, 0.2577, 0.4303], ["O", 0.8561, 0.346, 0.1643], ["Si", 0.4901, 0.8318, 0.1347], ["Si", 0.4969, 0.0198, 0.9719], ["Si", 0.1556, 0.9564, 0.8093], ["O", 0.1834, 0.0367, 0.7017], ["B", 0.5639, 0.8068, 0.3243], ["O", 0.0891, 0.9646, 0.5149], ["Si", 0.247, 0.9223, 0.2234], ["O", 0.8549, 0.6484, 0.0613], ["Si", 0.8177, 0.1357, 0.6879], ["N", 0.6148, 0.1898, 0.4544], ["O", 0.3986, 0.5138, 0.0284], ["Si", 0.3879, 0.6739, 0.6801], ["O", 0.2676, 0.6077, 0.1792], ["O", 0.7551, 0.8507, 0.006], ["N", 0.4523, 0.5576, 0.7171], ["N", 0.4926, 0.8738, 0.3963], ["Si", 0.7275, 0.6076, 0.0809], ["N", 0.0545, 0.2925, 0.2257], ["Si", 0.9311, 0.0162, 0.8027], ["N", 0.0042, 0.6632, 0.2057], ["Si", 0.1647, 0.0277, 0.4229], ["B", 0.4473, 0.4217, 0.0008], ["O", 0.1964, 0.1543, 0.977], ["Si", 0.6393, 0.804, 0.9571], ["Si", 0.007, 0.1841, 0.3056], ["N", 0.0735, 0.0604, 0.3232], ["N", 0.0522, 0.0345, 0.8713], ["O", 0.7256, 0.0615, 0.6204], ["N", 0.387, 0.7875, 0.7711], ["N", 0.6994, 0.694, 0.6116], ["N", 0.5581, 0.6943, 0.3621], ["O", 0.594, 0.8424, 0.2205], ["N", 0.531, 0.8862, 0.0125], ["O", 0.7304, 0.3961, 0.8085], ["N", 0.7442, 0.6268, 0.84], ["O", 0.8546, 0.0362, 0.0262], ["N", 0.6171, 0.8088, 0.8134], ["O", 0.1429, 0.445, 0.8423], ["Si", 0.1402, 0.2739, 0.5041], ["Si", 0.9728, 0.7223, 0.5517], ["N", 0.5496, 0.4656, 0.2969], ["Si", 0.4193, 0.9783, 0.3387], ["Si", 0.2166, 0.6759, 0.4893], ["Si", 0.9406, 0.0016, 0.3196], ["O", 0.7066, 0.6011, 0.2137], ["N", 0.6263, 0.3168, 0.1546], ["O", 0.1112, 0.7596, 0.5423], ["Si", 0.7474, 0.3584, 0.0873], ["Si", 0.8394, 0.1604, 0.9673], ["O", 0.202, 0.0003, 0.1256], ["O", 0.7153, 0.5544, 0.4285], ["O", 0.1787, 0.3772, 0.4218], ["O", 0.9843, 0.478, 0.3365], ["N", 0.0062, 0.6431, 0.6656], ["O", 0.033, 0.4185, 0.6597], ["N", 0.1836, 0.2756, 0.6407], ["O", 0.4402, 0.7093, 0.1313], ["O", 0.9782, 0.8489, 0.062], ["Si", 0.9776, 0.5967, 0.0805], ["Si", 0.6563, 0.1741, 0.5809], ["O", 0.3654, 0.1329, 0.6666], ["N", 0.7642, 0.2573, 0.6345], ["Si", 0.6898, 0.704, 0.7463], ["N", 0.1659, 0.8075, 0.2248], ["Si", 0.718, 0.5665, 0.5628], ["O", 0.5613, 0.175, 0.6794], ["Si", 0.1338, 0.7144, 0.6824], ["Si", 0.1126, 0.3514, 0.7441], ["Si", 0.6299, 0.5757, 0.3249], ["B", 0.5797, 0.3874, 0.23], ["N", 0.1444, 0.6207, 0.3782], ["N", 0.6246, 0.4606, 0.6191], ["O", 0.0739, 0.2476, 0.8171], ["O", 0.4512, 0.7241, 0.5714], ["O", 0.4998, 0.9502, 0.6457], ["Si", 0.978, 0.3275, 0.1075], ["N", 0.3172, 0.7161, 0.3967], ["Si", 0.499, 0.8788, 0.765], ["O", 0.8927, 0.8975, 0.855], ["Si", 0.2808, 0.799, 0.8707], ["Si", 0.2297, 0.685, 0.2815], ["Si", 0.0612, 0.3704, 0.3468]]}, "structure_after_r2scan": {"lattice_angstrom": [[12.484, 0.478, -0.081], [0.478, 12.038, -0.186], [-0.081, -0.186, 11.899]], "sites_fractional": [["N", 0.445, 0.1001, 0.336], ["Si", 0.0267, 0.6126, 0.3348], ["Si", 0.4452, 0.7427, 0.4444], ["O", 0.9514, 0.8853, 0.2585], ["Si", 0.945, 0.5177, 0.6958], ["B", 0.5237, 0.1409, 0.3976], ["N", 0.2829, 0.7076, 0.9658], ["Si", 0.7884, 0.5037, 0.8743], ["N", 0.2659, 0.967, 0.3564], ["O", 0.1993, 0.1319, 0.5006], ["Si", 0.0368, 0.4924, 0.9221], ["O", 0.6421, 0.7012, 0.0343], ["O", 0.5732, 0.1186, 0.026], ["O", 0.8903, 0.1278, 0.2657], ["N", 0.9618, 0.2198, 0.0056], ["N", 0.2597, 0.6479, 0.6309], ["Si", 0.7458, 0.3911, 0.6671], ["Si", 0.9566, 0.9633, 0.5469], ["O", 0.3781, 0.0718, 0.0398], ["B", 0.5447, 0.5083, 0.6701], ["N", 0.9277, 0.4888, 0.8362], ["N", 0.4781, 0.0132, 0.8388], ["N", 0.742, 0.4828, 0.0106], ["Si", 0.2573, 0.0439, 0.01], ["Si", 0.0308, 0.8053, 0.176], ["N", 0.7329, 0.2476, 0.9954], ["Si", 0.3521, 0.6416, 0.0626], ["Si", 0.8755, 0.9046, 0.9844], ["O", 0.9483, 0.6706, 0.4326], ["N", 0.0063, 0.4505, 0.0572], ["N", 0.5005, 0.3266, 0.9565], ["N", 0.8398, 0.1226, 0.8263], ["Si", 0.2396, 0.1355, 0.6431], ["O", 0.044, 0.6208, 0.9733], ["N", 0.8331, 0.4895, 0.6195], ["O", 0.3817, 0.9057, 0.2029], ["N", 0.1624, 0.8146, 0.7776], ["O", 0.9245, 0.8409, 0.581], ["Si", 0.4793, 0.071, 0.7084], ["Si", 0.5959, 0.2489, 0.0248], ["O", 0.887, 0.9985, 0.4369], ["N", 0.933, 0.0482, 0.6587], ["Si", 0.0647, 0.1669, 0.9194], ["N", 0.2574, 0.9439, 0.9064], ["N", 0.0183, 0.2648, 0.4316], ["O", 0.8501, 0.3498, 0.1612], ["Si", 0.4907, 0.8333, 0.1356], ["Si", 0.4913, 0.0296, 0.9802], ["Si", 0.1592, 0.9575, 0.8068], ["O", 0.1901, 0.0331, 0.6996], ["B", 0.5534, 0.8048, 0.3324], ["O", 0.0856, 0.9575, 0.5115], ["Si", 0.2435, 0.9204, 0.22], ["O", 0.8514, 0.645, 0.0799], ["Si", 0.8134, 0.1325, 0.6844], ["N", 0.5996, 0.1838, 0.4571], ["O", 0.4092, 0.5179, 0.02], ["Si", 0.3926, 0.671, 0.6837], ["O", 0.2867, 0.6117, 0.1778], ["O", 0.7595, 0.858, 0.9969], ["N", 0.4619, 0.5548, 0.723], ["N", 0.4781, 0.8716, 0.4047], ["Si", 0.729, 0.6077, 0.0847], ["N", 0.0474, 0.2855, 0.2232], ["Si", 0.9337, 0.0141, 0.7985], ["N", 0.016, 0.6665, 0.204], ["Si", 0.1557, 0.0211, 0.4234], ["B", 0.4554, 0.4237, 0.986], ["O", 0.1852, 0.1571, 0.9746], ["Si", 0.6439, 0.8135, 0.9619], ["Si", 0.0008, 0.1866, 0.3069], ["N", 0.0663, 0.0589, 0.3236], ["N", 0.0517, 0.0343, 0.8647], ["O", 0.725, 0.0576, 0.6209], ["N", 0.3905, 0.7886, 0.7755], ["N", 0.7004, 0.7, 0.6123], ["N", 0.5526, 0.6915, 0.3654], ["O", 0.5844, 0.841, 0.2309], ["N", 0.5335, 0.8959, 0.021], ["O", 0.7444, 0.398, 0.8029], ["N", 0.7491, 0.6317, 0.8418], ["O", 0.8586, 0.0357, 0.0246], ["N", 0.6146, 0.8139, 0.8185], ["O", 0.1394, 0.4367, 0.847], ["Si", 0.1366, 0.2714, 0.5072], ["Si", 0.9803, 0.7204, 0.5536], ["N", 0.5554, 0.4638, 0.3159], ["Si", 0.4037, 0.9771, 0.3456], ["Si", 0.2234, 0.6739, 0.4905], ["Si", 0.9397, 0.0076, 0.3153], ["O", 0.6965, 0.5904, 0.2131], ["N", 0.6255, 0.3298, 0.1484], ["O", 0.1123, 0.7526, 0.5473], ["Si", 0.7432, 0.362, 0.0827], ["Si", 0.8394, 0.159, 0.9659], ["O", 0.202, 0.0041, 0.1243], ["O", 0.7237, 0.5569, 0.426], ["O", 0.1785, 0.3645, 0.4217], ["O", 0.0014, 0.4836, 0.3272], ["N", 0.0129, 0.6407, 0.6679], ["O", 0.0359, 0.4171, 0.6555], ["N", 0.1838, 0.2703, 0.6446], ["O", 0.4472, 0.7123, 0.12], ["O", 0.9783, 0.8419, 0.0539], ["Si", 0.975, 0.5947, 0.0862], ["Si", 0.6477, 0.1694, 0.5839], ["O", 0.3645, 0.1276, 0.661], ["N", 0.7534, 0.2532, 0.6293], ["Si", 0.6926, 0.7105, 0.7486], ["N", 0.1677, 0.8085, 0.2193], ["Si", 0.7232, 0.5707, 0.5619], ["O", 0.5564, 0.1677, 0.684], ["Si", 0.139, 0.709, 0.6861], ["Si", 0.1087, 0.3462, 0.7457], ["Si", 0.6303, 0.5726, 0.3291], ["B", 0.5825, 0.3926, 0.2363], ["N", 0.1564, 0.6221, 0.374], ["N", 0.6353, 0.4703, 0.6138], ["O", 0.0612, 0.2486, 0.8136], ["O", 0.4499, 0.7164, 0.574], ["O", 0.4991, 0.9444, 0.6501], ["Si", 0.9699, 0.3266, 0.1071], ["N", 0.3167, 0.7172, 0.4003], ["Si", 0.4939, 0.8791, 0.7712], ["O", 0.9003, 0.897, 0.8483], ["Si", 0.2846, 0.8015, 0.8719], ["Si", 0.2358, 0.6868, 0.2805], ["Si", 0.0652, 0.3655, 0.3438]]}, "run_times": ["r²SCAN and HSE06 on the channel's crystal in our DFT code (8 atoms): 8 s on 16 vCPUs (Intel Xeon).", "melt, quench and vibrations of the glass with PET-MAD, 6 runs (128 atoms): 1,147 to 2,324 s each on 4 vCPUs (AMD EPYC, Intel Xeon).", "r²SCAN relaxation of the glass in our DFT code, 6 runs (128 atoms): 205 to 274 s each on 16 vCPUs (AMD EPYC, Intel Xeon).", "levels of the glass in our DFT code, once with HSE06 and twice with dielectric-dependent PBE0, 6 runs (128 atoms): 194 to 279 s each on 16 vCPUs (AMD EPYC, Intel Xeon).", "melt and quench of the insulator on the channel with PET-MAD, 10 runs (303 atoms): 920 to 2,549 s each on 16 vCPUs (AMD EPYC, Intel Xeon).", "r²SCAN relaxation of the stack in our DFT code, 10 runs (399 atoms): 136 to 517 s each on 16 vCPUs (AMD EPYC, Intel Xeon)."]}